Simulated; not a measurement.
{"what": "the Si 2p XPS line, atom by atom", "series": ["the Si 2p line in this stack, by the atom's bonds and depth, with typical atoms of the commonest and the most unlike bondings", "the core lines of nitrided SiO₂ on Si(110) and of stacks of the same bonding, by the channel's share of Ge", "the Si 2p line of a film, from that of the Si beside it, by the film", "the Si 2p line of Si in each bonding at an interface, from that of the Si there, by the stack"], "stack": "nitrided SiO₂ on Si(110)", "model": "The clean cell has 235 atoms and is 10.9 × 11.5 Å in the plane. It repeats 19 Å of Si and 13 Å of amorphous SiO₂, with no vacuum. In the plane the Si has r²SCAN's lattice constant (a = 5.444 Å). The film is one small, fully bonded network of about 2.3 g/cm³, which stands in for the glass. It has five N atoms near interface 1 and three near interface 2, but its band edges and permittivity are taken as the pure oxide's. The channel's atoms with one, two and three bonds to O or N number 11, 0 and 0 at interface 1, and 10, 0 and 1 at interface 2. The cell is one of 48 networks that were annealed by switching bonds under a model of springs, with four H atoms on chosen sorts of site. The learned potential PET-MAD relaxed the lowest, and r²SCAN chose among eight for a low energy, a clean gap, a small field in the channel and a usual density. The cell was aged until 47 anneals and pushes with PET-MAD proposed nothing that r²SCAN put 0.01 eV lower. r²SCAN then relaxed its atoms and its period. A real interface has many local structures, and this is only one.", "method": "XPS binding energies by ΔSCF in VASP 6.6.1, with plane waves to 420 eV and PAW potentials, in the screened hybrid HSE06, the meta-GGA r²SCAN and the GGA PBEsol, each self-consistent. A binding energy is the total energy with one core electron taken from one atom, less the ground state's, with the atoms held. The valence electrons relax about the hole. The hole is spherical and has no spin, and the other core electrons are frozen, so there are no multiplets, spin–orbit splittings, satellites or widths. The structures were relaxed beforehand in our DFT code's HSE06. The runs have the one k-point (¼, ¼, ¼). The electron leaves the cell, and the hole's periodic images are removed by this study's own solution of Komsa and Pasquarello's model, with the layers' calculated optical permittivities. That leaves a lone hole at its nearest interface, with the thick layer on each side going on for ever, and with any layer of under 8.5 Å between them as it is. No layer has free carriers. The PAW files are H, N, O and Si_GW. VASP's warning from BRMIX comes once, as a charged cell's run starts from neutral atoms' densities, and is harmless there. Where mixing didn't settle, a run went on by direct minimisation, and any error from FEXCP is that first try's.", "known_errors": "Against measurements, this study's HSE06 values (r²SCAN's at metals) were off on average by 0.32 eV (28.4%) in 55 shifts of atoms at interfaces or defects (with the right sign in 50 of the 51 of 0.3 eV or more), 0.33 eV (12.1%) in 16 shifts between layers (with the right sign in 16 of the 16 of 0.3 eV or more) and 0.42 eV (42% of a typical shift of 1 eV) in 38 lines counted from another element's or from a metal's Fermi level. Our marks are 25% with nine right signs in ten for each of the first two groups, and 0.5 eV for the third. By those, the first misses. Without GeO₂'s values, whose miss led us to change Ge's PAW file, the first group was 0.29 eV (26.6%) off, and the first misses. 49 more measured values have no calculated one. A measured peak's assignment to a bonding is itself often inferred, and some were measured on another shell, as Ga's and Ge's 3d. Of the shifts in the first two groups, Si's 36 were 0.20 eV (10.8%) off. As a test of the frozen core, HSE06's shifts between gas molecules were set against all-electron ΔSCF in PySCF: Si 2p was, on average over 5 shifts, 0.26 eV (12%) too large. In r²SCAN, a cell of twice the area moved six shifts in three clean stacks by up to 0.04 eV (4% of a shift of 1 eV), and a 4 × 4 mesh of k-points by up to 0.01. A shift between two layers includes this model's interface dipole. Its error can only be judged from the band offsets, which have the functional's own error too.", "conventions": "A shift is positive where the binding energy is higher, and counts from a layer's mean line in the clean stack: Si 2p from that of the Si. A mean line is that of the layer's regular inner atoms, with their mean initial state and the mean screening of up to three of them. A shift's initial-state part is that of the core's Kohn–Sham level in the ground state, and its final-state part is the rest, which comes from how the hole is screened. Each binding energy is calculated as a difference from the same line in a gas, and put on an absolute scale by the measured Si 2p at 107.3 eV in SiH₄ (as given in Ozaki, arXiv:1607.05544, 2016). A shift uses no measured value. The valence edge of Si is its bulk's, at the layer's middle in the clean stack, in each functional's own bands, and a crystal's includes spin–orbit coupling. Its distance from this cell's last filled level is our DFT code's, with r²SCAN's for PBEsol. A measurement from the Fermi level is higher by that level's height over the edge. An IAO charge is an atom's charge in our DFT code's intrinsic atomic orbitals, in HSE06, without the hole. Atoms keep their numbers in the clean stack. A depth counts from the plane that divides two layers, which an interface's own atoms can lie on either side of. Both interfaces are Si(110) under nitrided SiO₂.", "mean_lines": [{"line": "Si 2p", "layer": "Si", "inner_atoms": 72, "of_which_a_hole_counts_in_the_mean": 1, "shift_eV": "the zero", "Si 2p binding energy from the valence edge of Si, eV": {"HSE06": 99.13, "r²SCAN": 99.26, "PBEsol": 99.58}, "standard_deviation_of_their_initial_state_shifts_in_PBEsol_eV": 0.04, "slope_of_the_layer's_initial_state_shifts_along_z_in_PBEsol_eV_per_nm": -0.01, "part of the line that is screening by the other layers, in the continuum model, eV": 0.03}, {"line": "Si 2p", "layer": "amorphous SiO₂", "inner_atoms": 16, "of_which_a_hole_counts_in_the_mean": 3, "shift_eV": {"HSE06": 3.9, "r²SCAN": 4.03, "PBEsol": 3.66}, "Si 2p binding energy from the valence edge of Si, eV": {"HSE06": 103.03, "r²SCAN": 103.29, "PBEsol": 103.23}, "standard_deviation_of_their_initial_state_shifts_in_PBEsol_eV": 0.15, "slope_of_the_layer's_initial_state_shifts_along_z_in_PBEsol_eV_per_nm": 0.06, "part of the line that is screening by the other layers, in the continuum model, eV": -0.21}], "atoms_with_a_hole": [{"atom": "Si112", "place": "0.7 Å into the Si from interface 1", "bonds_angstrom": {"H121": 1.489, "Si109": 2.339, "Si101": 2.341, "Si119": 2.365}, "iao_charge": 0.01, "Si 2p shift, eV": {"HSE06": -0.06, "r²SCAN": -0.03, "PBEsol": -0.09}, "parts_of_PBEsol's_shift_eV": {"initial_state": -0.41, "final_state": 0.32}}, {"atom": "Si150", "place": "2.1 Å into the amorphous SiO₂ from interface 1", "bonds_angstrom": {"O176": 1.621, "O220": 1.621, "N127": 1.735, "N123": 1.773}, "iao_charge": 1.64, "Si 2p shift, eV": {"HSE06": 3.12, "r²SCAN": 3.23, "PBEsol": 2.89}, "parts_of_PBEsol's_shift_eV": {"initial_state": 1.25, "final_state": 1.64}}, {"atom": "Si164", "place": "2.4 Å into the amorphous SiO₂ from interface 1", "bonds_angstrom": {"O204": 1.602, "O185": 1.614, "O230": 1.623, "O212": 1.627}, "iao_charge": 1.83, "Si 2p shift, eV": {"HSE06": 3.46, "r²SCAN": 3.59, "PBEsol": 3.21}, "parts_of_PBEsol's_shift_eV": {"initial_state": 1.24, "final_state": 1.97}}, {"atom": "Si161", "place": "4.3 Å into the amorphous SiO₂ from interface 1", "bonds_angstrom": {"O229": 1.615, "O215": 1.626, "O186": 1.642, "N125": 1.738}, "iao_charge": 1.77, "Si 2p shift, eV": {"HSE06": 3.59, "r²SCAN": 3.71, "PBEsol": 3.36}, "parts_of_PBEsol's_shift_eV": {"initial_state": 1.34, "final_state": 2.02}}, {"atom": "Si152", "place": "4.8 Å into the amorphous SiO₂ from interface 1", "bonds_angstrom": {"O192": 1.619, "O209": 1.624, "O226": 1.626, "O217": 1.658}, "iao_charge": 1.84, "Si 2p shift, eV": {"HSE06": 4.0, "r²SCAN": 4.12, "PBEsol": 3.75}, "parts_of_PBEsol's_shift_eV": {"initial_state": 1.52, "final_state": 2.23}}, {"atom": "Si137", "place": "6.0 Å into the amorphous SiO₂ from interface 1", "bonds_angstrom": {"O169": 1.59, "O174": 1.608, "O201": 1.621, "O197": 1.622}, "iao_charge": 1.85, "Si 2p shift, eV": {"HSE06": 3.83, "r²SCAN": 3.96, "PBEsol": 3.6}, "parts_of_PBEsol's_shift_eV": {"initial_state": 1.26, "final_state": 2.34}}, {"atom": "Si132", "place": "6.1 Å into the amorphous SiO₂ from interface 1", "bonds_angstrom": {"H133": 1.468, "O198": 1.613, "O229": 1.623, "O235": 1.625}, "iao_charge": 1.57, "Si 2p shift, eV": {"HSE06": 3.18, "r²SCAN": 3.31, "PBEsol": 2.99}, "parts_of_PBEsol's_shift_eV": {"initial_state": 0.69, "final_state": 2.3}}, {"atom": "Si159", "place": "6.2 Å into the amorphous SiO₂ from interface 2", "bonds_angstrom": {"O228": 1.598, "O235": 1.616, "O172": 1.623, "O234": 1.63}, "iao_charge": 1.85, "Si 2p shift, eV": {"HSE06": 3.89, "r²SCAN": 4.02, "PBEsol": 3.66}, "parts_of_PBEsol's_shift_eV": {"initial_state": 1.31, "final_state": 2.35}}, {"atom": "Si140", "place": "1.5 Å into the amorphous SiO₂ from interface 2", "bonds_angstrom": {"O188": 1.606, "O200": 1.621, "O214": 1.638, "Si5": 2.392}, "iao_charge": 1.49, "Si 2p shift, eV": {"HSE06": 2.56, "r²SCAN": 2.63, "PBEsol": 2.33}, "parts_of_PBEsol's_shift_eV": {"initial_state": 1.12, "final_state": 1.21}}, {"atom": "Si146", "place": "1.4 Å into the amorphous SiO₂ from interface 2", "bonds_angstrom": {"O194": 1.611, "O187": 1.626, "O232": 1.632, "O173": 1.634}, "iao_charge": 1.8, "Si 2p shift, eV": {"HSE06": 3.73, "r²SCAN": 3.85, "PBEsol": 3.44}, "parts_of_PBEsol's_shift_eV": {"initial_state": 1.64, "final_state": 1.8}}, {"atom": "Si162", "place": "0.9 Å into the amorphous SiO₂ from interface 2", "bonds_angstrom": {"O208": 1.603, "O178": 1.609, "O170": 1.625, "N128": 1.72}, "iao_charge": 1.72, "Si 2p shift, eV": {"HSE06": 2.9, "r²SCAN": 3.01, "PBEsol": 2.65}, "parts_of_PBEsol's_shift_eV": {"initial_state": 1.05, "final_state": 1.6}}, {"atom": "Si160", "place": "0.8 Å into the amorphous SiO₂ from interface 2", "bonds_angstrom": {"O224": 1.605, "O180": 1.614, "N130": 1.688, "N129": 1.734}, "iao_charge": 1.67, "Si 2p shift, eV": {"HSE06": 2.43, "r²SCAN": 2.54, "PBEsol": 2.23}, "parts_of_PBEsol's_shift_eV": {"initial_state": 0.71, "final_state": 1.52}}, {"atom": "Si7", "place": "0.7 Å into the Si from interface 2", "bonds_angstrom": {"N129": 1.77, "Si1": 2.338, "Si18": 2.422, "Si9": 2.45}, "iao_charge": 0.42, "Si 2p shift, eV": {"HSE06": 0.86, "r²SCAN": 0.85, "PBEsol": 0.76}, "parts_of_PBEsol's_shift_eV": {"initial_state": 0.52, "final_state": 0.24}}, {"atom": "Si5", "place": "0.9 Å into the Si from interface 2", "bonds_angstrom": {"Si2": 2.313, "Si6": 2.323, "Si140": 2.392, "Si16": 2.413}, "iao_charge": -0.19, "Si 2p shift, eV": {"HSE06": -0.18, "r²SCAN": -0.19, "PBEsol": -0.18}, "parts_of_PBEsol's_shift_eV": {"initial_state": -0.33, "final_state": 0.15}}, {"atom": "Si11", "place": "1.1 Å into the Si from interface 2", "bonds_angstrom": {"O208": 1.643, "Si22": 2.331, "Si12": 2.344, "Si6": 2.363}, "iao_charge": 0.53, "Si 2p shift, eV": {"HSE06": 0.83, "r²SCAN": 0.85, "PBEsol": 0.74}, "parts_of_PBEsol's_shift_eV": {"initial_state": 0.33, "final_state": 0.41}}, {"atom": "Si55", "place": "8.6 Å into the Si from interface 2", "bonds_angstrom": {"Si66": 2.356, "Si49": 2.356, "Si57": 2.357, "Si39": 2.361}, "iao_charge": 0.0, "Si 2p shift, eV": {"HSE06": 0.01, "r²SCAN": 0.01, "PBEsol": 0.01}, "parts_of_PBEsol's_shift_eV": {"initial_state": 0.01, "final_state": 0.0}}], "agreement_of_the_functionals_on_those_shifts": {"margin": 0.1, "all methods": {"on_each_atom's_sign": {"agree": 14, "disagree": 0, "too_close_to_tell": 2}, "on_each_pair's_order": {"agree": 111, "disagree": 0, "too_close_to_tell": 9}}, "r²SCAN against HSE06": {"on_each_atom's_sign": {"agree": 14, "disagree": 0, "too_close_to_tell": 2}, "on_each_pair's_order": {"agree": 113, "disagree": 0, "too_close_to_tell": 7}, "mean_difference": 0.0819, "mean_absolute_difference_as_percent_of_the_mean_size": 3.5, "mean_absolute_difference_in_changes_between_atoms_as_percent_of_their_mean_size": 3.5}, "PBEsol against HSE06": {"on_each_atom's_sign": {"agree": 14, "disagree": 0, "too_close_to_tell": 2}, "on_each_pair's_order": {"agree": 111, "disagree": 0, "too_close_to_tell": 9}, "mean_difference": -0.175, "mean_absolute_difference_as_percent_of_the_mean_size": 7.2, "mean_absolute_difference_in_changes_between_atoms_as_percent_of_their_mean_size": 6.1}}, "PBEsol's initial-state shifts of all the Si atoms, with no hole": [{"layer": "Si", "bonded_to": "three Si and one H", "atoms": 2, "mean_eV": -0.35, "range_eV": [-0.41, -0.29]}, {"layer": "Si", "bonded_to": "three Si and one N", "atoms": 5, "mean_eV": 0.28, "range_eV": [-0.11, 0.75]}, {"layer": "Si", "bonded_to": "three O and one Si", "atoms": 1, "mean_eV": 1.12}, {"layer": "Si", "bonded_to": "three Si and one O", "atoms": 16, "mean_eV": 0.29, "range_eV": [-0.02, 0.49]}, {"layer": "Si", "bonded_to": "four Si", "atoms": 97, "mean_eV": -0.02, "range_eV": [-0.33, 0.29]}, {"layer": "amorphous SiO₂", "bonded_to": "three O and one H", "atoms": 1, "mean_eV": 0.69}, {"layer": "amorphous SiO₂", "bonded_to": "two N and two O", "atoms": 4, "mean_eV": 1.06, "range_eV": [0.71, 1.25]}, {"layer": "amorphous SiO₂", "bonded_to": "three O and one N", "atoms": 10, "mean_eV": 1.2, "range_eV": [1.04, 1.34]}, {"layer": "amorphous SiO₂", "bonded_to": "four O", "atoms": 19, "mean_eV": 1.35, "range_eV": [1.02, 1.71]}], "median minutes for one hole on 32 CPUs, with each functional starting from the last one's orbitals": {"PBEsol": 2.9, "r²SCAN": 4.1, "HSE06": 15.2}, "run_times": ["single points of the ground state in VASP, in PBEsol, then r²SCAN, then HSE06 (235 atoms): 1,757 s on 32 vCPUs (Intel Xeon).", "single points with a core hole in VASP, in PBEsol, then r²SCAN, then HSE06, 16 runs (235 atoms): 1,040 to 2,049 s each on 32 vCPUs (AMD EPYC, Intel Xeon)."]}